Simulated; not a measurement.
{"material": "amorphous Al₀.₈La₀.₂O₁.₂₉N₀.₁₄ on GaN", "family": "amorphous insulators on GaN and silicon carbide", "design": {"channel": "GaN", "host": "Al", "guest": "La", "share": 0.2, "nitrogen": 0.1}, "what": "one periodic stack of amorphous Al₀.₈La₀.₂O₁.₂₉N₀.₁₄ and GaN(0001), with two interfaces", "formula": "Al40Ga120La10H18N128O72", "method": "Quenched from the melt with the learned potential PET-MAD, and partly relaxed in r²SCAN with the channel's inner planes held. The barriers use this stack's line-up, HSE06 edges for the channel, and dielectric-dependent PBE0 edges for the vibrating glass. The channel is two mirrored halves, whose backs are capped with hydrogen and face each other across a gap.", "check_against_measurements": {"summary": "Barriers for holes were compared with 18 photoemission values from three groups, mostly of simple oxides on GaN. A change of insulator within one group's values was 0.63 eV off, against 1.03 eV for predicting no change, but among the metal oxides alone it was hardly better than predicting no change. Barriers for electrons failed the same check (1.6 eV off, no better than no change), and oxynitrides, the interface's own dipole and the other properties are unchecked.", "properties": {"barrier for holes": {"bar": "missed, with an error in a change of 0.63 eV, where 0.5 was allowed and predicting no change gives 1.03", "least_change_taken_as_resolved": "0.65 eV"}}, "failed": {"barrier for electrons": "an error in a change of 1.63 eV, against a bar of 0.50 and 1.60 for predicting no change"}}, "known_limit": "Against 12 measured cases on GaN and SiC, ten of this method's conduction edges were within about 0.8 eV, as often high as low. MgO's was about 3 eV too low, and that of an oxide of Al and Ti 1.5 eV too high. So a change in the barrier for electrons between insulators was no better than predicting none.", "caveats": ["By our own rule, a cell is partly crystallised if its cations' strongest Bragg peak is over half a perfect crystal's. Glassy ones have 0.15 to 0.4 of it, and some lie between.", "The hybrid's gaps of these glasses can miss those of real films by about 2 eV either way. Silica's is 9.9 eV against a measured 8.9 (Afanas'ev and Stesmans, 2000), and MgO's barriers on GaN are 2.3 eV for holes and 0.1 for electrons, against a measured 1.2 and 2.8 (Supardan and colleagues, 2019)."], "against_photoemission": "This very pair wasn't compared. In the check's Al₂O₃ on GaN, the insulator's conduction edge over the channel's valence edge is 0.13 eV above the median of 3 series of measurements (whose values span 0.8 eV), and the barrier for holes is within 0.1 eV of the median of 2 series of measurements (whose values span 0.8 eV). Nitrogen moves the valence edge, and this design may miss by another amount.", "quench_ps": 13.8, "partly_crystallised": false, "strongest_bragg_peak_of_the_cations": 0.217, "barriers_ev": {"electrons": 1.759, "holes": 1.126}, "r2scan_gap_at_one_k_point_ev": 1.666, "largest_force_left_ev_angstrom": 0.086, "structure_from_learned_potential": {"lattice_angstrom": [[9.567, 5.524, 0.0], [-9.567, 5.524, 0.0], [0.0, 0.0, 46.537]], "sites_fractional": [["Ga", 0.01, 0.5039, 0.6023], ["Ga", 0.1717, 0.8385, 0.6026], ["Ga", 0.0043, 0.9982, 0.605], ["Ga", 0.1748, 0.3367, 0.6025], ["Ga", 0.3372, 0.6732, 0.6022], ["Ga", 0.3426, 0.1745, 0.6053], ["Ga", 0.5087, 0.5043, 0.6001], ["Ga", 0.6743, 0.8347, 0.6044], ["Ga", 0.5078, 0.0092, 0.5992], ["Ga", 0.6811, 0.3461, 0.6008], ["Ga", 0.8435, 0.6715, 0.6014], ["Ga", 0.8396, 0.1674, 0.6027], ["N", 0.1713, 0.6724, 0.588], ["N", 0.3376, 0.0074, 0.5891], ["N", 0.172, 0.1675, 0.5909], ["N", 0.3408, 0.5062, 0.5886], ["N", 0.5084, 0.8383, 0.5899], ["N", 0.5083, 0.3361, 0.5887], ["N", 0.676, 0.6709, 0.5886], ["N", 0.839, 0.001, 0.5898], ["N", 0.6778, 0.176, 0.5878], ["N", 0.8464, 0.5091, 0.5879], ["N", 0.0053, 0.8365, 0.5884], ["N", 0.0066, 0.3343, 0.5895], ["Ga", 0.1669, 0.6676, 0.5467], ["Ga", 0.3329, 0.0012, 0.5471], ["Ga", 0.1672, 0.166, 0.548], ["Ga", 0.3338, 0.5008, 0.5468], ["Ga", 0.5014, 0.8333, 0.5472], ["Ga", 0.5003, 0.3324, 0.5469], ["Ga", 0.6682, 0.6678, 0.5467], ["Ga", 0.8342, 0.9998, 0.5477], ["Ga", 0.6688, 0.1683, 0.5464], ["Ga", 0.8353, 0.5015, 0.5463], ["Ga", 0.0008, 0.8341, 0.5469], ["Ga", 0.0006, 0.3332, 0.5472], ["N", 0.0, 0.5, 0.5333], ["N", 0.1667, 0.8333, 0.5333], ["N", 0.0, 0.0, 0.5333], ["N", 0.1667, 0.3333, 0.5333], ["N", 0.3333, 0.6667, 0.5333], ["N", 0.3333, 0.1667, 0.5333], ["N", 0.5, 0.5, 0.5333], ["N", 0.6667, 0.8333, 0.5333], ["N", 0.5, 0.0, 0.5333], ["N", 0.6667, 0.3333, 0.5333], ["N", 0.8333, 0.6667, 0.5333], ["N", 0.8333, 0.1667, 0.5333], ["Ga", 0.0, 0.5, 0.4913], ["Ga", 0.1667, 0.8333, 0.4913], ["Ga", 0.0, 0.0, 0.4913], ["Ga", 0.1667, 0.3333, 0.4913], ["Ga", 0.3333, 0.6667, 0.4913], ["Ga", 0.3333, 0.1667, 0.4913], ["Ga", 0.5, 0.5, 0.4913], ["Ga", 0.6667, 0.8333, 0.4913], ["Ga", 0.5, 0.0, 0.4913], ["Ga", 0.6667, 0.3333, 0.4913], ["Ga", 0.8333, 0.6667, 0.4913], ["Ga", 0.8333, 0.1667, 0.4913], ["N", 0.1667, 0.6667, 0.4775], ["N", 0.3333, 1.0, 0.4775], ["N", 0.1667, 0.1667, 0.4775], ["N", 0.3333, 0.5, 0.4775], ["N", 0.5, 0.8333, 0.4775], ["N", 0.5, 0.3333, 0.4775], ["N", 0.6667, 0.6667, 0.4775], ["N", 0.8333, 1.0, 0.4775], ["N", 0.6667, 0.1667, 0.4775], ["N", 0.8333, 0.5, 0.4775], ["N", 0.0, 0.8333, 0.4775], ["N", 1.0, 0.3333, 0.4775], ["Ga", 0.1667, 0.6667, 0.4355], ["Ga", 0.3333, 1.0, 0.4355], ["Ga", 0.1667, 0.1667, 0.4355], ["Ga", 0.3333, 0.5, 0.4355], ["Ga", 0.5, 0.8333, 0.4355], ["Ga", 0.5, 0.3333, 0.4355], ["Ga", 0.6667, 0.6667, 0.4355], ["Ga", 0.8333, 1.0, 0.4355], ["Ga", 0.6667, 0.1667, 0.4355], ["Ga", 0.8333, 0.5, 0.4355], ["Ga", 0.0, 0.8333, 0.4355], ["Ga", 1.0, 0.3333, 0.4355], ["N", 0.0, 0.5, 0.4217], ["N", 0.1667, 0.8333, 0.4217], ["N", 0.0, 0.0, 0.4217], ["N", 0.1667, 0.3333, 0.4217], ["N", 0.3333, 0.6667, 0.4217], ["N", 0.3333, 0.1667, 0.4217], ["N", 0.5, 0.5, 0.4217], ["N", 0.6667, 0.8333, 0.4217], ["N", 0.5, 0.0, 0.4217], ["N", 0.6667, 0.3333, 0.4217], ["N", 0.8333, 0.6667, 0.4217], ["N", 0.8333, 0.1667, 0.4217], ["Ga", 0.0, 0.5, 0.3797], ["Ga", 0.1667, 0.8333, 0.3797], ["Ga", 0.0, 0.0, 0.3797], ["Ga", 0.1667, 0.3333, 0.3797], ["Ga", 0.3333, 0.6667, 0.3797], ["Ga", 0.3333, 0.1667, 0.3797], ["Ga", 0.5, 0.5, 0.3797], ["Ga", 0.6667, 0.8333, 0.3797], ["Ga", 0.5, 0.0, 0.3797], ["Ga", 0.6667, 0.3333, 0.3797], ["Ga", 0.8333, 0.6667, 0.3797], ["Ga", 0.8333, 0.1667, 0.3797], ["N", 0.1667, 0.6667, 0.3659], ["N", 0.3333, 1.0, 0.3659], ["N", 0.1667, 0.1667, 0.3659], ["N", 0.3333, 0.5, 0.3659], ["N", 0.5, 0.8333, 0.3659], ["N", 0.5, 0.3333, 0.3659], ["N", 0.6667, 0.6667, 0.3659], ["N", 0.8333, 1.0, 0.3659], ["N", 0.6667, 0.1667, 0.3659], ["N", 0.8333, 0.5, 0.3659], ["N", 0.0, 0.8333, 0.3659], ["N", 1.0, 0.3333, 0.3659], ["H", 0.3333, 1.0, 0.344], ["H", 0.1667, 0.1667, 0.344], ["H", 0.3333, 0.5, 0.344], ["H", 0.5, 0.8333, 0.344], ["H", 0.6667, 0.6667, 0.344], ["H", 0.6667, 0.1667, 0.344], ["H", 0.8333, 0.5, 0.344], ["H", 0.0, 0.8333, 0.344], ["H", 1.0, 0.3333, 0.344], ["Ga", 0.996, 0.4973, 0.9956], ["Ga", 0.1608, 0.829, 0.001], ["Ga", 0.9954, 0.996, 0.0009], ["Ga", 0.16, 0.3284, 0.0001], ["Ga", 0.3278, 0.6663, 0.9991], ["Ga", 0.3287, 0.164, 0.9995], ["Ga", 0.5003, 0.495, 0.0022], ["Ga", 0.6598, 0.8322, 0.9997], ["Ga", 0.4988, 0.0011, 0.0021], ["Ga", 0.6657, 0.3279, 0.0005], ["Ga", 0.8333, 0.6678, 0.001], ["Ga", 0.8329, 0.1637, 0.0028], ["N", 0.1603, 0.6612, 0.0131], ["N", 0.3288, 0.9977, 0.0136], ["N", 0.1648, 0.1654, 0.0143], ["N", 0.3314, 0.498, 0.0122], ["N", 0.4948, 0.8306, 0.0138], ["N", 0.4984, 0.3272, 0.0143], ["N", 0.6654, 0.6676, 0.0134], ["N", 0.8256, 0.9937, 0.0149], ["N", 0.6668, 0.1649, 0.0156], ["N", 0.8314, 0.4996, 0.0123], ["N", 0.9962, 0.83, 0.0152], ["N", 0.997, 0.3352, 0.0139], ["Ga", 0.1652, 0.6652, 0.0552], ["Ga", 0.3325, 0.9999, 0.0558], ["Ga", 0.1668, 0.1667, 0.0558], ["Ga", 0.3326, 0.4998, 0.0553], ["Ga", 0.4995, 0.8327, 0.0558], ["Ga", 0.4998, 0.3317, 0.0561], ["Ga", 0.6673, 0.6676, 0.0559], ["Ga", 0.8323, 0.9988, 0.0563], ["Ga", 0.6669, 0.1667, 0.0567], ["Ga", 0.8342, 0.5, 0.0551], ["Ga", 0.9997, 0.8331, 0.0564], ["Ga", 0.9999, 0.3348, 0.0557], ["N", 0.0, 0.5, 0.0696], ["N", 0.1667, 0.8333, 0.0696], ["N", 0.0, 0.0, 0.0696], ["N", 0.1667, 0.3333, 0.0696], ["N", 0.3333, 0.6667, 0.0696], ["N", 0.3333, 0.1667, 0.0696], ["N", 0.5, 0.5, 0.0696], ["N", 0.6667, 0.8333, 0.0696], ["N", 0.5, 0.0, 0.0696], ["N", 0.6667, 0.3333, 0.0696], ["N", 0.8333, 0.6667, 0.0696], ["N", 0.8333, 0.1667, 0.0696], ["Ga", 0.0, 0.5, 0.1116], ["Ga", 0.1667, 0.8333, 0.1116], ["Ga", 0.0, 0.0, 0.1116], ["Ga", 0.1667, 0.3333, 0.1116], ["Ga", 0.3333, 0.6667, 0.1116], ["Ga", 0.3333, 0.1667, 0.1116], ["Ga", 0.5, 0.5, 0.1116], ["Ga", 0.6667, 0.8333, 0.1116], ["Ga", 0.5, 0.0, 0.1116], ["Ga", 0.6667, 0.3333, 0.1116], ["Ga", 0.8333, 0.6667, 0.1116], ["Ga", 0.8333, 0.1667, 0.1116], ["N", 0.1667, 0.6667, 0.1254], ["N", 0.3333, 1.0, 0.1254], ["N", 0.1667, 0.1667, 0.1254], ["N", 0.3333, 0.5, 0.1254], ["N", 0.5, 0.8333, 0.1254], ["N", 0.5, 0.3333, 0.1254], ["N", 0.6667, 0.6667, 0.1254], ["N", 0.8333, 1.0, 0.1254], ["N", 0.6667, 0.1667, 0.1254], ["N", 0.8333, 0.5, 0.1254], ["N", 0.0, 0.8333, 0.1254], ["N", 1.0, 0.3333, 0.1254], ["Ga", 0.1667, 0.6667, 0.1674], ["Ga", 0.3333, 1.0, 0.1674], ["Ga", 0.1667, 0.1667, 0.1674], ["Ga", 0.3333, 0.5, 0.1674], ["Ga", 0.5, 0.8333, 0.1674], ["Ga", 0.5, 0.3333, 0.1674], ["Ga", 0.6667, 0.6667, 0.1674], ["Ga", 0.8333, 1.0, 0.1674], ["Ga", 0.6667, 0.1667, 0.1674], ["Ga", 0.8333, 0.5, 0.1674], ["Ga", 0.0, 0.8333, 0.1674], ["Ga", 1.0, 0.3333, 0.1674], ["N", 0.0, 0.5, 0.1812], ["N", 0.1667, 0.8333, 0.1812], ["N", 0.0, 0.0, 0.1812], ["N", 0.1667, 0.3333, 0.1812], ["N", 0.3333, 0.6667, 0.1812], ["N", 0.3333, 0.1667, 0.1812], ["N", 0.5, 0.5, 0.1812], ["N", 0.6667, 0.8333, 0.1812], ["N", 0.5, 0.0, 0.1812], ["N", 0.6667, 0.3333, 0.1812], ["N", 0.8333, 0.6667, 0.1812], ["N", 0.8333, 0.1667, 0.1812], ["Ga", 0.0, 0.5, 0.2232], ["Ga", 0.1667, 0.8333, 0.2232], ["Ga", 0.0, 0.0, 0.2232], ["Ga", 0.1667, 0.3333, 0.2232], ["Ga", 0.3333, 0.6667, 0.2232], ["Ga", 0.3333, 0.1667, 0.2232], ["Ga", 0.5, 0.5, 0.2232], ["Ga", 0.6667, 0.8333, 0.2232], ["Ga", 0.5, 0.0, 0.2232], ["Ga", 0.6667, 0.3333, 0.2232], ["Ga", 0.8333, 0.6667, 0.2232], ["Ga", 0.8333, 0.1667, 0.2232], ["N", 0.1667, 0.6667, 0.237], ["N", 0.3333, 1.0, 0.237], ["N", 0.1667, 0.1667, 0.237], ["N", 0.3333, 0.5, 0.237], ["N", 0.5, 0.8333, 0.237], ["N", 0.5, 0.3333, 0.237], ["N", 0.6667, 0.6667, 0.237], ["N", 0.8333, 1.0, 0.237], ["N", 0.6667, 0.1667, 0.237], ["N", 0.8333, 0.5, 0.237], ["N", 0.0, 0.8333, 0.237], ["N", 1.0, 0.3333, 0.237], ["H", 0.3333, 1.0, 0.2589], ["H", 0.1667, 0.1667, 0.2589], ["H", 0.3333, 0.5, 0.2589], ["H", 0.5, 0.8333, 0.2589], ["H", 0.6667, 0.6667, 0.2589], ["H", 0.6667, 0.1667, 0.2589], ["H", 0.8333, 0.5, 0.2589], ["H", 0.0, 0.8333, 0.2589], ["H", 1.0, 0.3333, 0.2589], ["La", 0.3196, 0.9801, 0.9306], ["La", 0.8289, 0.9912, 0.6782], ["O", 0.8958, 0.928, 0.8076], ["O", 0.4307, 0.561, 0.7296], ["O", 0.5843, 0.3444, 0.7956], ["O", 0.3044, 0.6805, 0.6407], ["Al", 0.0935, 0.0634, 0.8943], ["O", 0.3175, 0.0473, 0.6912], ["O", 0.2781, 0.192, 0.8844], ["O", 0.5879, 0.3513, 0.8541], ["Al", 0.4641, 0.2416, 0.8818], ["N", 0.9933, 0.9887, 0.8615], ["O", 0.8458, 0.2112, 0.7055], ["O", 0.8447, 0.6569, 0.6452], ["O", 0.2303, 0.22, 0.8281], ["O", 0.8324, 0.6879, 0.9578], ["O", 0.9683, 0.8768, 0.696], ["La", 0.165, 0.4759, 0.926], ["O", 0.6917, 0.3044, 0.9618], ["Al", 0.2044, 0.704, 0.7681], ["O", 0.1361, 0.3549, 0.8684], ["O", 0.3189, 0.679, 0.9597], ["O", 0.2094, 0.3716, 0.6416], ["La", 0.1718, 0.0842, 0.7181], ["Al", 0.981, 0.1397, 0.9485], ["O", 0.0497, 0.914, 0.7557], ["N", 0.6207, 0.6155, 0.8132], ["Al", 0.7194, 0.797, 0.8001], ["O", 0.5983, 0.1963, 0.6831], ["Al", 0.6224, 0.5358, 0.8492], ["O", 0.1117, 0.6504, 0.8029], ["Al", 0.9155, 0.5534, 0.8599], ["O", 0.0752, 0.641, 0.7413], ["O", 0.9306, 0.4584, 0.8883], ["Al", 0.0053, 0.2433, 0.772], ["La", 0.6226, 0.9717, 0.7478], ["O", 0.3674, 0.8316, 0.8327], ["O", 0.3662, 0.5438, 0.6768], ["O", 0.346, 0.1814, 0.9595], ["O", 0.5389, 0.3235, 0.9145], ["Al", 0.1142, 0.621, 0.7065], ["O", 0.7179, 0.168, 0.9109], ["La", 0.7962, 0.4673, 0.9264], ["O", 0.6662, 0.6267, 0.6936], ["O", 0.0091, 0.1526, 0.9109], ["O", 0.3125, 0.1468, 0.7653], ["Al", 0.8899, 0.5194, 0.6619], ["O", 0.0315, 0.6829, 0.6827], ["Al", 0.9303, 0.9686, 0.77], ["Al", 0.555, 0.9639, 0.8295], ["Al", 0.2689, 0.2327, 0.7912], ["O", 0.8279, 0.1424, 0.9623], ["O", 0.7366, 0.3651, 0.64], ["Al", 0.5597, 0.4868, 0.7837], ["O", 0.4798, 0.9059, 0.9166], ["O", 0.0882, 0.1485, 0.7826], ["Al", 0.6618, 0.659, 0.9477], ["N", 0.5838, 0.87, 0.7046], ["Al", 0.4338, 0.3413, 0.9409], ["O", 0.5197, 0.0224, 0.9631], ["Al", 0.6568, 0.3008, 0.8247], ["Al", 0.5386, 0.4943, 0.7159], ["Al", 0.372, 0.3996, 0.6593], ["Al", 0.2189, 0.9688, 0.7761], ["Al", 0.0681, 0.0202, 0.8259], ["O", 0.9894, 0.4964, 0.9556], ["O", 0.0004, 0.3483, 0.7981], ["Al", 0.9703, 0.8154, 0.8731], ["O", 0.3431, 0.4075, 0.9225], ["Al", 0.5757, 0.0314, 0.8911], ["O", 0.1181, 0.3047, 0.9614], ["Al", 0.6794, 0.1904, 0.6502], ["Al", 0.1913, 0.8057, 0.8277], ["Al", 0.6751, 0.3596, 0.7621], ["Al", 0.2967, 0.4848, 0.7547], ["Al", 0.1981, 0.515, 0.6581], ["O", 0.8448, 0.4363, 0.8301], ["N", 0.9772, 0.9875, 0.9617], ["O", 0.138, 0.8369, 0.962], ["O", 0.4309, 0.345, 0.6933], ["La", 0.8701, 0.6773, 0.7311], ["O", 0.6358, 0.6228, 0.9118], ["O", 0.0223, 0.5002, 0.642], ["O", 0.5327, 0.5077, 0.6399], ["N", 0.4427, 0.4904, 0.8616], ["La", 0.3638, 0.8832, 0.6698], ["O", 0.3702, 0.2333, 0.6443], ["Al", 0.0291, 0.3018, 0.7083], ["O", 0.392, 0.6499, 0.9077], ["O", 0.4505, 0.079, 0.8833], ["La", 0.906, 0.1996, 0.8706], ["O", 0.7605, 0.8134, 0.7623], ["O", 0.5477, 0.4899, 0.9635], ["O", 0.0613, 0.7279, 0.8562], ["O", 0.5942, 0.8547, 0.8063], ["O", 0.3061, 0.6237, 0.7736], ["O", 0.1229, 0.3538, 0.7435], ["O", 0.8193, 0.4544, 0.6973], ["O", 0.8706, 0.0879, 0.7568], ["Al", 0.2713, 0.3208, 0.8605], ["La", 0.3919, 0.6292, 0.8224], ["Al", 0.4621, 0.5445, 0.8993], ["O", 0.0649, 0.1792, 0.6946], ["Al", 0.4423, 0.205, 0.6763], ["N", 0.174, 0.9472, 0.8135], ["O", 0.8046, 0.6312, 0.8656], ["O", 0.0969, 0.4649, 0.6916], ["O", 0.2967, 0.7146, 0.7057], ["O", 0.3655, 0.4165, 0.7821], ["Al", 0.6828, 0.1488, 0.9485], ["Al", 0.9568, 0.4785, 0.7985], ["Al", 0.7356, 0.2806, 0.7089], ["O", 0.6536, 0.2171, 0.7422], ["O", 0.6828, 0.8025, 0.6435], ["O", 0.3072, 0.883, 0.7651], ["O", 0.6246, 0.1354, 0.8178], ["O", 0.9815, 0.9569, 0.6433], ["N", 0.059, 0.8887, 0.9088], ["N", 0.626, 0.484, 0.7475], ["Al", 0.4643, 0.7674, 0.9368], ["O", 0.8056, 0.1443, 0.6425], ["O", 0.6499, 0.9951, 0.8621], ["Al", 0.9977, 0.8518, 0.9462], ["O", 0.8493, 0.4705, 0.7709], ["Al", 0.6771, 0.6503, 0.6564], ["Al", 0.442, 0.6853, 0.7025], ["Al", 0.0149, 0.8291, 0.6619], ["O", 0.5198, 0.0534, 0.6376], ["O", 0.6105, 0.7803, 0.9588], ["O", 0.1667, 0.8616, 0.6415]]}, "structure_after_r2scan": {"lattice_angstrom": [[9.567, 5.524, 0.0], [-9.567, 5.524, 0.0], [0.0, 0.0, 46.537]], "sites_fractional": [["Ga", 0.007, 0.5023, 0.6028], ["Ga", 0.1679, 0.8359, 0.6028], ["Ga", 0.0014, 0.996, 0.6051], ["Ga", 0.1712, 0.3347, 0.6025], ["Ga", 0.3338, 0.6705, 0.6026], ["Ga", 0.3396, 0.1724, 0.6051], ["Ga", 0.5052, 0.502, 0.6002], ["Ga", 0.6715, 0.8324, 0.6045], ["Ga", 0.5045, 0.0069, 0.5994], ["Ga", 0.678, 0.3434, 0.601], ["Ga", 0.8398, 0.6692, 0.6018], ["Ga", 0.8361, 0.1653, 0.6031], ["N", 0.1686, 0.6704, 0.5881], ["N", 0.3343, 0.0048, 0.5891], ["N", 0.1693, 0.1659, 0.5908], ["N", 0.338, 0.5042, 0.5887], ["N", 0.5055, 0.8362, 0.59], ["N", 0.5059, 0.3345, 0.5887], ["N", 0.673, 0.6686, 0.5886], ["N", 0.8363, 0.9994, 0.5899], ["N", 0.6748, 0.1739, 0.5878], ["N", 0.8433, 0.5071, 0.5882], ["N", 0.0019, 0.834, 0.5884], ["N", 0.0032, 0.3326, 0.5896], ["Ga", 0.1665, 0.6674, 0.5469], ["Ga", 0.3324, 0.0009, 0.5472], ["Ga", 0.1667, 0.1658, 0.5481], ["Ga", 0.3335, 0.5007, 0.5469], ["Ga", 0.5009, 0.833, 0.5475], ["Ga", 0.5002, 0.3324, 0.5469], ["Ga", 0.6681, 0.6676, 0.5468], ["Ga", 0.834, 0.9998, 0.5479], ["Ga", 0.6685, 0.1681, 0.5465], ["Ga", 0.8352, 0.5015, 0.5466], ["Ga", 0.0003, 0.8337, 0.547], ["Ga", 0.0001, 0.333, 0.5474], ["N", 0.0, 0.5, 0.5333], ["N", 0.1667, 0.8333, 0.5333], ["N", 0.0, 0.0, 0.5333], ["N", 0.1667, 0.3333, 0.5333], ["N", 0.3333, 0.6667, 0.5333], ["N", 0.3333, 0.1667, 0.5333], ["N", 0.5, 0.5, 0.5333], ["N", 0.6667, 0.8333, 0.5333], ["N", 0.5, 0.0, 0.5333], ["N", 0.6667, 0.3333, 0.5333], ["N", 0.8333, 0.6667, 0.5333], ["N", 0.8333, 0.1667, 0.5333], ["Ga", 0.0, 0.5, 0.4913], ["Ga", 0.1667, 0.8333, 0.4913], ["Ga", 0.0, 0.0, 0.4913], ["Ga", 0.1667, 0.3333, 0.4913], ["Ga", 0.3333, 0.6667, 0.4913], ["Ga", 0.3333, 0.1667, 0.4913], ["Ga", 0.5, 0.5, 0.4913], ["Ga", 0.6667, 0.8333, 0.4913], ["Ga", 0.5, 0.0, 0.4913], ["Ga", 0.6667, 0.3333, 0.4913], ["Ga", 0.8333, 0.6667, 0.4913], ["Ga", 0.8333, 0.1667, 0.4913], ["N", 0.1667, 0.6667, 0.4775], ["N", 0.3333, 1.0, 0.4775], ["N", 0.1667, 0.1667, 0.4775], ["N", 0.3333, 0.5, 0.4775], ["N", 0.5, 0.8333, 0.4775], ["N", 0.5, 0.3333, 0.4775], ["N", 0.6667, 0.6667, 0.4775], ["N", 0.8333, 1.0, 0.4775], ["N", 0.6667, 0.1667, 0.4775], ["N", 0.8333, 0.5, 0.4775], ["N", 0.0, 0.8333, 0.4775], ["N", 1.0, 0.3333, 0.4775], ["Ga", 0.1667, 0.6667, 0.4355], ["Ga", 0.3333, 1.0, 0.4355], ["Ga", 0.1667, 0.1667, 0.4355], ["Ga", 0.3333, 0.5, 0.4355], ["Ga", 0.5, 0.8333, 0.4355], ["Ga", 0.5, 0.3333, 0.4355], ["Ga", 0.6667, 0.6667, 0.4355], ["Ga", 0.8333, 1.0, 0.4355], ["Ga", 0.6667, 0.1667, 0.4355], ["Ga", 0.8333, 0.5, 0.4355], ["Ga", 0.0, 0.8333, 0.4355], ["Ga", 1.0, 0.3333, 0.4355], ["N", 0.0, 0.5, 0.4217], ["N", 0.1667, 0.8333, 0.4217], ["N", 0.0, 0.0, 0.4217], ["N", 0.1667, 0.3333, 0.4217], ["N", 0.3333, 0.6667, 0.4217], ["N", 0.3333, 0.1667, 0.4217], ["N", 0.5, 0.5, 0.4217], ["N", 0.6667, 0.8333, 0.4217], ["N", 0.5, 0.0, 0.4217], ["N", 0.6667, 0.3333, 0.4217], ["N", 0.8333, 0.6667, 0.4217], ["N", 0.8333, 0.1667, 0.4217], ["Ga", 0.0, 0.5, 0.3797], ["Ga", 0.1667, 0.8333, 0.3797], ["Ga", 0.0, 0.0, 0.3797], ["Ga", 0.1667, 0.3333, 0.3797], ["Ga", 0.3333, 0.6667, 0.3797], ["Ga", 0.3333, 0.1667, 0.3797], ["Ga", 0.5, 0.5, 0.3797], ["Ga", 0.6667, 0.8333, 0.3797], ["Ga", 0.5, 0.0, 0.3797], ["Ga", 0.6667, 0.3333, 0.3797], ["Ga", 0.8333, 0.6667, 0.3797], ["Ga", 0.8333, 0.1667, 0.3797], ["N", 0.1667, 0.6667, 0.3659], ["N", 0.3333, 1.0, 0.3659], ["N", 0.1667, 0.1667, 0.3659], ["N", 0.3333, 0.5, 0.3659], ["N", 0.5, 0.8333, 0.3659], ["N", 0.5, 0.3333, 0.3659], ["N", 0.6667, 0.6667, 0.3659], ["N", 0.8333, 1.0, 0.3659], ["N", 0.6667, 0.1667, 0.3659], ["N", 0.8333, 0.5, 0.3659], ["N", 0.0, 0.8333, 0.3659], ["N", 1.0, 0.3333, 0.3659], ["H", 0.3333, 1.0, 0.344], ["H", 0.1667, 0.1667, 0.344], ["H", 0.3333, 0.5, 0.344], ["H", 0.5, 0.8333, 0.344], ["H", 0.6667, 0.6667, 0.344], ["H", 0.6667, 0.1667, 0.344], ["H", 0.8333, 0.5, 0.344], ["H", 0.0, 0.8333, 0.344], ["H", 1.0, 0.3333, 0.344], ["Ga", 0.9953, 0.4973, 0.9954], ["Ga", 0.16, 0.8292, 0.0004], ["Ga", 0.9949, 0.9961, 0.0008], ["Ga", 0.1586, 0.3281, 0.9999], ["Ga", 0.3268, 0.6659, 0.9994], ["Ga", 0.3283, 0.1654, 0.9999], ["Ga", 0.4999, 0.4953, 0.0023], ["Ga", 0.6588, 0.8333, 0.9996], ["Ga", 0.4976, 0.0008, 0.0021], ["Ga", 0.6649, 0.3276, 0.0003], ["Ga", 0.8326, 0.6681, 0.0008], ["Ga", 0.8316, 0.1642, 0.0026], ["N", 0.1592, 0.6618, 0.0131], ["N", 0.3279, 0.998, 0.0135], ["N", 0.1639, 0.1657, 0.0144], ["N", 0.3305, 0.4973, 0.0123], ["N", 0.494, 0.8307, 0.0141], ["N", 0.4987, 0.3281, 0.0144], ["N", 0.6651, 0.6685, 0.0134], ["N", 0.8252, 0.9946, 0.0149], ["N", 0.6658, 0.1649, 0.0155], ["N", 0.8306, 0.4997, 0.0122], ["N", 0.9958, 0.83, 0.015], ["N", 0.9959, 0.3352, 0.0139], ["Ga", 0.1648, 0.6654, 0.055], ["Ga", 0.3322, 0.9998, 0.0556], ["Ga", 0.1666, 0.1668, 0.0558], ["Ga", 0.3322, 0.4995, 0.0552], ["Ga", 0.4994, 0.8328, 0.0558], ["Ga", 0.4999, 0.3318, 0.056], ["Ga", 0.6674, 0.6679, 0.0558], ["Ga", 0.8321, 0.9989, 0.0562], ["Ga", 0.6668, 0.1667, 0.0566], ["Ga", 0.8341, 0.5, 0.0549], ["Ga", 0.9997, 0.8331, 0.0562], ["Ga", 0.9997, 0.3347, 0.0555], ["N", 0.0, 0.5, 0.0696], ["N", 0.1667, 0.8333, 0.0696], ["N", 0.0, 0.0, 0.0696], ["N", 0.1667, 0.3333, 0.0696], ["N", 0.3333, 0.6667, 0.0696], ["N", 0.3333, 0.1667, 0.0696], ["N", 0.5, 0.5, 0.0696], ["N", 0.6667, 0.8333, 0.0696], ["N", 0.5, 0.0, 0.0696], ["N", 0.6667, 0.3333, 0.0696], ["N", 0.8333, 0.6667, 0.0696], ["N", 0.8333, 0.1667, 0.0696], ["Ga", 0.0, 0.5, 0.1116], ["Ga", 0.1667, 0.8333, 0.1116], ["Ga", 0.0, 0.0, 0.1116], ["Ga", 0.1667, 0.3333, 0.1116], ["Ga", 0.3333, 0.6667, 0.1116], ["Ga", 0.3333, 0.1667, 0.1116], ["Ga", 0.5, 0.5, 0.1116], ["Ga", 0.6667, 0.8333, 0.1116], ["Ga", 0.5, 0.0, 0.1116], ["Ga", 0.6667, 0.3333, 0.1116], ["Ga", 0.8333, 0.6667, 0.1116], ["Ga", 0.8333, 0.1667, 0.1116], ["N", 0.1667, 0.6667, 0.1254], ["N", 0.3333, 1.0, 0.1254], ["N", 0.1667, 0.1667, 0.1254], ["N", 0.3333, 0.5, 0.1254], ["N", 0.5, 0.8333, 0.1254], ["N", 0.5, 0.3333, 0.1254], ["N", 0.6667, 0.6667, 0.1254], ["N", 0.8333, 1.0, 0.1254], ["N", 0.6667, 0.1667, 0.1254], ["N", 0.8333, 0.5, 0.1254], ["N", 0.0, 0.8333, 0.1254], ["N", 1.0, 0.3333, 0.1254], ["Ga", 0.1667, 0.6667, 0.1674], ["Ga", 0.3333, 1.0, 0.1674], ["Ga", 0.1667, 0.1667, 0.1674], ["Ga", 0.3333, 0.5, 0.1674], ["Ga", 0.5, 0.8333, 0.1674], ["Ga", 0.5, 0.3333, 0.1674], ["Ga", 0.6667, 0.6667, 0.1674], ["Ga", 0.8333, 1.0, 0.1674], ["Ga", 0.6667, 0.1667, 0.1674], ["Ga", 0.8333, 0.5, 0.1674], ["Ga", 0.0, 0.8333, 0.1674], ["Ga", 1.0, 0.3333, 0.1674], ["N", 0.0, 0.5, 0.1812], ["N", 0.1667, 0.8333, 0.1812], ["N", 0.0, 0.0, 0.1812], ["N", 0.1667, 0.3333, 0.1812], ["N", 0.3333, 0.6667, 0.1812], ["N", 0.3333, 0.1667, 0.1812], ["N", 0.5, 0.5, 0.1812], ["N", 0.6667, 0.8333, 0.1812], ["N", 0.5, 0.0, 0.1812], ["N", 0.6667, 0.3333, 0.1812], ["N", 0.8333, 0.6667, 0.1812], ["N", 0.8333, 0.1667, 0.1812], ["Ga", 0.0, 0.5, 0.2232], ["Ga", 0.1667, 0.8333, 0.2232], ["Ga", 0.0, 0.0, 0.2232], ["Ga", 0.1667, 0.3333, 0.2232], ["Ga", 0.3333, 0.6667, 0.2232], ["Ga", 0.3333, 0.1667, 0.2232], ["Ga", 0.5, 0.5, 0.2232], ["Ga", 0.6667, 0.8333, 0.2232], ["Ga", 0.5, 0.0, 0.2232], ["Ga", 0.6667, 0.3333, 0.2232], ["Ga", 0.8333, 0.6667, 0.2232], ["Ga", 0.8333, 0.1667, 0.2232], ["N", 0.1667, 0.6667, 0.237], ["N", 0.3333, 1.0, 0.237], ["N", 0.1667, 0.1667, 0.237], ["N", 0.3333, 0.5, 0.237], ["N", 0.5, 0.8333, 0.237], ["N", 0.5, 0.3333, 0.237], ["N", 0.6667, 0.6667, 0.237], ["N", 0.8333, 1.0, 0.237], ["N", 0.6667, 0.1667, 0.237], ["N", 0.8333, 0.5, 0.237], ["N", 0.0, 0.8333, 0.237], ["N", 1.0, 0.3333, 0.237], ["H", 0.3333, 1.0, 0.2589], ["H", 0.1667, 0.1667, 0.2589], ["H", 0.3333, 0.5, 0.2589], ["H", 0.5, 0.8333, 0.2589], ["H", 0.6667, 0.6667, 0.2589], ["H", 0.6667, 0.1667, 0.2589], ["H", 0.8333, 0.5, 0.2589], ["H", 0.0, 0.8333, 0.2589], ["H", 1.0, 0.3333, 0.2589], ["La", 0.315, 0.9874, 0.9302], ["La", 0.8211, 0.9853, 0.6784], ["O", 0.8735, 0.9117, 0.8082], ["O", 0.4168, 0.5537, 0.7301], ["O", 0.5662, 0.3355, 0.7956], ["O", 0.2981, 0.6746, 0.6409], ["Al", 0.0854, 0.0619, 0.8943], ["O", 0.3073, 0.0414, 0.6907], ["O", 0.2699, 0.1912, 0.8857], ["O", 0.5757, 0.3498, 0.8541], ["Al", 0.4549, 0.24, 0.8817], ["N", 0.9819, 0.9938, 0.8613], ["O", 0.8338, 0.2037, 0.7063], ["O", 0.8362, 0.6518, 0.6451], ["O", 0.2396, 0.2297, 0.8297], ["O", 0.8294, 0.6886, 0.958], ["O", 0.9562, 0.8698, 0.6957], ["La", 0.1595, 0.4745, 0.9254], ["O", 0.686, 0.3001, 0.9616], ["Al", 0.1884, 0.6957, 0.7685], ["O", 0.1254, 0.3525, 0.8691], ["O", 0.315, 0.6754, 0.9603], ["O", 0.2023, 0.3677, 0.6416], ["La", 0.1593, 0.0761, 0.7177], ["Al", 0.9768, 0.1385, 0.9487], ["O", 0.0335, 0.9065, 0.756], ["N", 0.6006, 0.6066, 0.8129], ["Al", 0.6986, 0.7865, 0.8], ["O", 0.5887, 0.1918, 0.6833], ["Al", 0.6086, 0.5335, 0.8491], ["O", 0.0947, 0.6456, 0.8029], ["Al", 0.8995, 0.5524, 0.8592], ["O", 0.061, 0.6315, 0.7414], ["O", 0.9159, 0.4634, 0.8885], ["Al", 0.996, 0.2331, 0.774], ["La", 0.6124, 0.9656, 0.7482], ["O", 0.351, 0.8262, 0.8325], ["O", 0.3568, 0.5376, 0.6773], ["O", 0.3444, 0.1852, 0.9601], ["O", 0.531, 0.3195, 0.9146], ["Al", 0.1009, 0.6127, 0.7067], ["O", 0.7095, 0.1597, 0.9104], ["La", 0.7908, 0.4682, 0.9266], ["O", 0.6545, 0.618, 0.6937], ["O", 0.0014, 0.1501, 0.9112], ["O", 0.2906, 0.1388, 0.7647], ["Al", 0.8814, 0.5139, 0.6623], ["O", 0.0201, 0.6762, 0.6828], ["Al", 0.9128, 0.9546, 0.771], ["Al", 0.5382, 0.9577, 0.8291], ["Al", 0.2605, 0.2249, 0.7929], ["O", 0.8238, 0.141, 0.9622], ["O", 0.7307, 0.361, 0.6402], ["Al", 0.542, 0.4782, 0.7836], ["O", 0.4665, 0.9042, 0.9163], ["O", 0.0704, 0.1362, 0.7893], ["Al", 0.6587, 0.6612, 0.9479], ["N", 0.5711, 0.864, 0.7048], ["Al", 0.4307, 0.3434, 0.941], ["O", 0.5164, 0.0174, 0.9631], ["Al", 0.6414, 0.2956, 0.8249], ["Al", 0.5246, 0.4872, 0.7159], ["Al", 0.3634, 0.395, 0.6595], ["Al", 0.2024, 0.9615, 0.7762], ["Al", 0.0506, 0.0188, 0.8247], ["O", 0.9867, 0.4952, 0.9557], ["O", 0.9855, 0.3432, 0.798], ["Al", 0.9564, 0.8152, 0.8723], ["O", 0.3407, 0.4106, 0.9229], ["Al", 0.565, 0.0271, 0.8907], ["O", 0.1142, 0.3034, 0.9614], ["Al", 0.6725, 0.1866, 0.6509], ["Al", 0.1758, 0.8032, 0.8276], ["Al", 0.6591, 0.3517, 0.7625], ["Al", 0.2829, 0.4755, 0.7552], ["Al", 0.1898, 0.5096, 0.6588], ["O", 0.8286, 0.4323, 0.8298], ["N", 0.9766, 0.9879, 0.9617], ["O", 0.1359, 0.8385, 0.9614], ["O", 0.4191, 0.338, 0.6932], ["La", 0.8549, 0.6679, 0.7318], ["O", 0.6327, 0.6242, 0.9122], ["O", 0.016, 0.4968, 0.6425], ["O", 0.5243, 0.5042, 0.64], ["N", 0.4339, 0.4932, 0.8626], ["La", 0.3573, 0.8784, 0.6703], ["O", 0.3636, 0.2297, 0.644], ["Al", 0.0172, 0.2932, 0.7093], ["O", 0.3873, 0.6525, 0.9083], ["O", 0.4431, 0.0784, 0.8824], ["La", 0.8948, 0.18, 0.8701], ["O", 0.7429, 0.8039, 0.7623], ["O", 0.5458, 0.4913, 0.9635], ["O", 0.0466, 0.7258, 0.8558], ["O", 0.5777, 0.8498, 0.8057], ["O", 0.286, 0.6115, 0.774], ["O", 0.1118, 0.3376, 0.7445], ["O", 0.8102, 0.4473, 0.6975], ["O", 0.8668, 0.0802, 0.7571], ["Al", 0.2641, 0.3228, 0.8618], ["La", 0.3752, 0.6221, 0.8233], ["Al", 0.459, 0.5491, 0.9], ["O", 0.054, 0.1735, 0.6943], ["Al", 0.4325, 0.1994, 0.6762], ["N", 0.1597, 0.9463, 0.8136], ["O", 0.7909, 0.6328, 0.8644], ["O", 0.0859, 0.4561, 0.6924], ["O", 0.2833, 0.706, 0.7054], ["O", 0.3502, 0.4063, 0.7819], ["Al", 0.6779, 0.1454, 0.9481], ["Al", 0.9408, 0.4729, 0.7985], ["Al", 0.7247, 0.2744, 0.7095], ["O", 0.6405, 0.2106, 0.7425], ["O", 0.6775, 0.7983, 0.6434], ["O", 0.29, 0.8745, 0.7656], ["O", 0.6092, 0.1301, 0.818], ["O", 0.9755, 0.9516, 0.6432], ["N", 0.0477, 0.8857, 0.9079], ["N", 0.6107, 0.4752, 0.7474], ["Al", 0.458, 0.7703, 0.9375], ["O", 0.7983, 0.1399, 0.6426], ["O", 0.6345, 0.9853, 0.8616], ["Al", 0.9934, 0.8512, 0.9456], ["O", 0.8329, 0.465, 0.771], ["Al", 0.6685, 0.6451, 0.6568], ["Al", 0.4298, 0.6784, 0.7031], ["Al", 0.0067, 0.8229, 0.662], ["O", 0.5136, 0.0505, 0.6377], ["O", 0.6074, 0.7828, 0.9588], ["O", 0.1584, 0.8537, 0.6417]]}, "definitions": "The barrier for holes is the channel's valence edge less the insulator's, and that for electrons is the insulator's conduction edge less the channel's. By our own rule, the glass's valence edge passes over one filled level for every 20 anions, which in oxides usually puts it 0.2 to 0.7 eV under the highest, and with nitrogen can put it further. Its conduction edge passes over up to as many empty levels that are spread over fewer than ten atoms.", "run_times": ["r²SCAN and HSE06 on the channel's crystal (4 atoms): 11 s on 16 vCPUs (Intel Xeon).", "melt, quench and vibrations of the glass with PET-MAD, 6 runs (119 atoms): 2,115 to 2,986 s each on 4 vCPUs (AMD EPYC).", "r²SCAN relaxation of the glass in the DFT code, 6 runs (119 atoms): 198 to 490 s each on 16 vCPUs (AMD EPYC, Intel Xeon).", "levels of the glass in the DFT code, once with HSE06 and twice with dielectric-dependent PBE0, 6 runs (119 atoms): 225 to 954 s each on 16 vCPUs (AMD EPYC, Intel Xeon).", "melt and quench of the insulator on the channel with PET-MAD, 10 runs (298 atoms): 746 to 1,863 s each on 16 vCPUs (AMD EPYC, Intel Xeon).", "r²SCAN relaxation of the stack in the DFT code, 10 runs (388 atoms): 363 to 1,277 s each on 16 vCPUs (AMD EPYC, Intel Xeon)."]}